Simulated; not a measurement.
{"formula": "MgNb2O6", "space_group": "Pbcn", "property": "relaxed structure and formation energy", "method": {"name": "r²SCAN", "program": "dft", "known_error": "On oxides and halides in our tests, it missed measured formation enthalpies by 0.07 eV per atom and volumes by 1% on average. Its competing phases and elements may have used one too. Put on one zero, their energies agreed within 0.13 meV per atom in nine of ten, but about one magnetic run in fifty ended in another state."}, "notes": ["A learned potential took the relaxation's first steps, and DFT finished it. No distortion of lower symmetry was looked for, except any that an order of spins or orbitals brings, so the crystal may be unstable against one.", "The hull is built from a list of measured and predicted phases of these elements, in the same method. Most of those were relaxed by a learned potential and then loosely by DFT, which in a few left the potential's cell as it was.", "In our tests the cohesive energies of 22 transition metals missed by 0.4 eV per atom on average, and a compound carries its elements' errors in proportion.", "A label such as O1 counts that element's sites, in the structure's order.", "The formation energy is relative to hcp Mg, bcc Nb and O₂ molecules.", "In a wide-gap oxide of Ti, V, Nb, Ta, Mo or W, the gap in r²SCAN is typically 0 to 15% below the measured edge of absorption, by our tests."], "structure": {"cell": {"a": 14.218, "b": 5.716, "c": 5.028}, "sites": [["Mg", "4c", 0, 0.1655, 0.25], ["Nb", "8d", 0.1597, 0.3161, 0.748], ["O", "8d", 0.0793, 0.1154, 0.5904], ["O", "8d", 0.0958, 0.3948, 0.0714], ["O", "8d", 0.2444, 0.375, 0.4202]], "relaxed_in": "r²SCAN", "before_relaxation": {"source": "a measured one from the Crystallography Open Database", "space_group": "Pbcn", "cell": {"a": 14.188, "b": 5.7, "c": 5.033}, "sites": [["Mg", "4c", 0, 0.1688, 0.25], ["Nb", "8d", 0.1599, 0.3181, 0.7462], ["O", "8d", 0.0796, 0.1163, 0.5923], ["O", "8d", 0.0955, 0.3944, 0.0679], ["O", "8d", 0.244, 0.3778, 0.4167]]}}, "values": {"formation_energy_eV_per_atom": -2.993, "energy_above_hull_meV_per_atom": 0, "cohesive_energy_eV_per_atom": 6.51, "band_gap_eV": 4.11, "gap_is_direct": true, "least_direct_gap_eV": 4.11, "density_g_per_cm3": 4.98, "volume_Å3_per_atom": 11.35, "magnetic_order": "none", "dimensions_of_bonding": 3, "is_polar": false, "nearest_neighbours_Å": {"Nb–O": 1.8, "Mg–O": 2.07}, "neighbours": {"Mg": "6 O (2 at 2.07, 2 at 2.09 and 2 at 2.12 Å) [MgO₆ octahedron, angles 82 to 102°]", "Nb": "6 O at 1.80 to 2.31 Å [NbO₆ octahedron, uneven bonds, angles 75 to 106°]", "O1": "1 Nb at 1.80 Å and 2 Mg at 2.07 and 2.12 Å", "O2": "2 Nb at 1.92 and 2.08 Å and 1 Mg at 2.09 Å", "O3": "3 Nb (1 at 1.95, 1 at 2.07 and 1 at 2.31 Å)"}, "shortest_distances_of_other_pairs_Å": {"Mg–Mg": 3.15, "Nb–Nb": 3.28, "Mg–Nb": 3.49}, "lowest_mixture_of_other_formulas": [{"formula": "Nb2O5", "space_group": "C2/c", "share_of_atoms": 0.583, "formation_energy_eV_per_atom": -2.889, "structure_is_from": "the Materials Project"}, {"formula": "Mg4Nb2O9", "space_group": "P-3c1", "share_of_atoms": 0.417, "formation_energy_eV_per_atom": -3.001, "structure_is_from": "the Materials Project"}], "energy_above_that_mixture_meV_per_atom": -57}, "measured": ["Measured at an unlisted temperature: a = 14.188 Å, b = 5.700 Å and c = 5.033 Å (Pagola et al., Journal of Solid State Chemistry, 1997; COD 9012222). The relaxed volume is 0.4% larger. In the measured cell, the relaxed fractional coordinates put every atom within 0.03 Å of its measured place.", "The measured static permittivity is 21.7, by microwave dielectric measurement, on a polycrystal (quoted by Cheng et al., Journal of Electroceramics, 2007).", "Measured: density 4.99 g/cm³ (magnocolumbite).", "Measured: formation enthalpy -2576 kJ/mol, or -2.966 eV/atom (powder, DSC heat of reaction of MgO with Nb2O5).", "Measured: formation enthalpy -2576 kJ/mol (powder, DSC heat of reaction of MgO with Nb2O5).", "Measured: optical gap 4.2 eV (single crystal, 15 K, optical absorption edge).", "Measured: volume 11.31 Å³/atom (diffraction)."], "notes_on_the_results": {"notes": ["Through its 6 O, Mg shares edges with 2 Mg, and corners with 8 Nb. Through its 6 O, Nb shares edges with 2 Nb, and corners with 4 Mg and 4 Nb (Nb–O–Nb 129 to 132°).", "Another structure of this formula, one built by analogy with a form of MgTa₂O₆, in space group P4_2/mnm, lies 37 meV per atom above the crystal.", "The relaxed crystal is itself among the listed phases, one from the Materials Project, and the Materials Project or the COD lists a sample in its space group.", "No moments survive from a start with parallel spins.", "The band gap is direct, at Γ."]}, "run_times": {"relaxation_and_ground_state": ["The learned potential PET-MAD, first guess at the structure, which DFT may not use (36 atoms): 94 s on 4 vCPUs (AMD EPYC).", "r²SCAN single point (36 atoms, 24 k-points, spin-polarised): 27 s on 4 vCPUs (AMD EPYC).", "r²SCAN single point (36 atoms, 100 k-points): 11 s on 16 vCPUs (AMD EPYC).", "r²SCAN relaxation (36 atoms, 24 k-points, 6 steps): 10 s on 16 vCPUs (AMD EPYC).", "r²SCAN single point with band energies (36 atoms, 24 k-points, bands at 47 k-points): 18 s on 16 vCPUs (AMD EPYC).", "r²SCAN single point with band energies (36 atoms, 24 k-points, bands at 4 k-points): 11 s on 4 vCPUs (AMD EPYC).", "Together these used 19 vCPU-minutes."]}}